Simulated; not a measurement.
{"formula": "SrPaMoO6", "space_group": "P-31c", "property": "magnetic ground state among collinear orders", "method": {"name": "r²SCAN", "program": "dft", "known_error": "On insulators without a U in our tests, it told rightly whether a magnet has a net moment or is an antiferromagnet in 124 of 135, missed measured ordered moments by 0.4 μB on average, and gave an order to 9 of 22 that really have none. Its competing phases and elements may have used any of our builds. Put on one zero, their energies agreed within 0.13 meV per atom in nine of ten, but about one magnetic run in fifty ended in another state."}, "notes": ["The moments are spins alone, and a site's is that within a sphere whose radius is about 0.4 of its atom's shortest bond. That holds only a third to three quarters of a 4d or 5d ion's spin.", "The values with spin–orbit coupling rest on a further run, with no atom moved and the spins started along c. All the others leave it out.", "Few compounds of Pa have been made, so a missing competing phase is likelier than usual."], "caution": "Some of these results are doubtful; see the notes after them.", "structure": {"cell": {"a": 5.614, "c": 10.202}, "sites": [["Sr", "2b", 0, 0, 0], ["Pa", "2c", "1/3", "2/3", 0.25], ["Mo", "2d", "2/3", "1/3", 0.25], ["O", "12i", 0.0262, 0.383, 0.6458]], "relaxed_in": "r²SCAN", "starting_structure": "a calculated one from the Alexandria database"}, "values": {"magnetic_order": "ferromagnetic", "kind_of_order_is_decided_in_this_method": false, "net_moment_μB_per_formula_unit": 1.0, "magnetisation_T": 0.084, "site_moments_μB": {"Pa": 0.08, "Mo": 0.5}, "with_spin_orbit": {"sizes_of_spin_moments_μB": {"Mo": 0.5}, "net_spin_moment_μB_per_formula_unit": 0.99}, "without_it_on_the_same_k_points": {"sizes_of_spin_moments_μB": {"Mo": 0.5}, "net_spin_moment_μB_per_formula_unit": 1.0}, "list_of_orders": [{"order": "parallel spins", "energy_meV_per_magnetic_atom": 0}, {"order": "spins opposed in none of the Mo–Mo pairs at 5.61 Å and half at 6.04 Å", "energy_meV_per_magnetic_atom": 0.7}, {"order": "spins opposed in none of the Mo–Mo pairs at 5.61 Å and all at 6.04 Å", "energy_meV_per_magnetic_atom": 1.4}, {"order": "spins opposed in 2/3 of the Mo–Mo pairs at 5.61 Å and 1/3 at 6.04 Å", "energy_meV_per_magnetic_atom": 3.0}]}, "ground_state": {"method": "r²SCAN", "program": "dft", "energy_above_hull_meV_per_atom": 174}, "notes_on_the_results": {"notes": ["By their coarse meshes of k-points, the list's energies can be several meV off.", "The magnetic order is undecided, since the lowest states are too close to rank with confidence. One of them has opposed spins and no net moment, and the values are for another.", "This is the lowest state found from seven collinear starts. The list's distances and energies, per Mo, are from rougher runs with fewer k-points, on the structure relaxed from parallel spins. With the full k-points, and relaxed only where that promised a gain, the best other state lies 0.7 meV per Mo higher. In the rougher runs, an opposed order at +3.0 meV per Mo has a gap in r²SCAN that is 0.15 eV wider than parallel spins'. The list leaves out further states, from +3.2 up.", "Without a U, the gap in r²SCAN of a compound with moments on an open d shell can be several times too narrow."]}}